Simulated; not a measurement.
{"formula": "La4AgAl3", "space_group": "P4/mmm", "property": "optical response and colour of a metal", "method": {"name": "r²SCAN", "program": "dft", "known_error": "In our tests on 21 metals, its reflectance near 633 nm missed the measured one by 4 percentage points in the median, but by 19 to 28 in copper, TiN and AuAl₂, and in an earlier test by 38 in VN."}, "notes": ["The spectrum is that of independent particles, without local fields or spin–orbit coupling. The free electrons' damping isn't calculated, but taken as 0.1 eV. The transitions between bands are smeared by 0.1 eV, and their lifetimes, which would smooth peaks and dips, are left out.", "A reflectance is a flat surface's at normal incidence, and the colour is that of its mirror reflection in daylight. They and ε are means over polarisations. The film is free-standing and has that mean ε, and the sunlight is AM1.5G. The sphere is far smaller than the wavelength, and a value for a range is a mean over photon energy. The dip is the lowest clear local minimum from 390 to 750 nm, and its place is only rough.", "r²SCAN misplaces the f levels of La, so the transitions from or to them are unreliable.", "The lowest plasmon is taken as the first energy at which ε₁ rises through zero with an ε₂ under 2, or under 5 if that zero is sharp. The strongest peak of energy loss can lie far higher. Over 8 eV ε₁ often grazes zero, so the plasmon can be many eV wide, and another zero could have counted. Its energy hasn't been tested against measurement."], "structure": {"cell": {"a": 3.711, "c": 16.064}, "sites": [["La", "2g", 0, 0, 0.1281], ["La", "2g", 0, 0, 0.3754], ["Ag", "1c", 0.5, 0.5, 0], ["Al", "1d", 0.5, 0.5, 0.5], ["Al", "2h", 0.5, 0.5, 0.2477]], "relaxed_in": "r²SCAN", "starting_structure": "a calculated one from the Alexandria database"}, "values": {"unscreened_plasma_energy_of_free_electrons_eV": 2.89, "least_unscreened_plasma_energy_over_polarisations_eV": 2.75, "polarisation_of_plasmon_and_onset": "none, as they are those of the mean ε", "lowest_plasmon_eV": 11.73, "interband_onset_eV": null, "reflectance_percent": {"450 nm": 64, "550 nm": 58, "633 nm": 64, "650 nm": 64}, "permittivity_at_633_nm": {"ε1": -8.0, "ε2": 24}, "dip_in_reflectance": {"wavelength_nm": 550, "reflectance_percent": 58}, "interband_ε2": {"0.5 eV": 31, "0.75 eV": 39, "1 eV": 33, "1.25 eV": 42, "1.5 eV": 35, "2 eV": 23, "3 eV": 10, "5 eV": 4.5}, "plasmonic_quality_−ε1/ε2_at_633_nm": 0.33, "colour_CIELAB": {"L*": 82, "a*": 2, "b*": -3, "C*": 3}, "sunlight_absorbed_by_an_opaque_piece_percent": 39, "daylight_through_a_10_nm_film_percent": 21, "width_of_hyperbolic_range_eV": 0.0, "absorption_of_a_small_sphere_in_water_um2_per_um3": {"400 to 700 nm": 16, "700 to 1350 nm": 3.7}, "mean_interband_ε2_from_800_to_2500_nm": 36}, "ground_state": {"method": "r²SCAN", "program": "dft", "energy_above_hull_meV_per_atom": 65, "magnetic_order": "none"}, "notes_on_the_results": {"notes": ["The free electrons' plasma energy is 2.89 eV (3.0 across c and 2.8 along c). The mean ε₁ first rises through zero at 0.49 eV, but with an ε₂ of 38 that is too damped to count as a plasmon. The lowest zero that is sharp, or has little loss, is the plasmon at 11.73 eV.", "Up to 8 eV, the mean ε₂ of the transitions between bands has local peaks of 42 at 1.2 eV and 6.1 at 5.4 eV. It is already over 1 at 0.3 eV, the lowest energy that is looked at, so no onset is given. A clear window, in which it stays under 1 just above the plasmon, is looked for only where the plasmon lies under 5 eV.", "Between 0.5 and 5 eV, a small sphere of it in water absorbs with its most prominent peak at 4.44 eV, where its cross-section for each volume is 90 μm² per μm³ and ε is −1.1 + 3.5i for the polarisation that absorbs most. The sphere's plasmon needs ε₁ near −3.5 and a small ε₂.", "From 4.68 eV to 5.49 eV, ε₁ is negative for one polarisation and positive for another, and that is the widest of several such stretches. But to count as hyperbolic it has to be larger in size than ε₂ in both, and no such range is 0.05 eV wide. Within that stretch it comes nearest at 5.09 eV, where ε is −1.3 + 4.7i across c and 1.2 + 4.6i along c."]}, "run_times": {"this_property": ["r²SCAN single point with independent-particle optics (8 atoms, 288 k-points, 148 bands, k·p interpolation between the k-points): 99 s on 4 vCPUs (AMD EPYC)."]}}